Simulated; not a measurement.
{"formula": "MgSiAs2", "space_group": "I-42d", "property": "point defect", "of": {"defect": "Si on As's site"}, "method": {"name": "HSE06 supercell at one k-point, with the atoms held where r²SCAN left them after a search in PBEsol, and corrected for its size", "program": "VASP 6.6.1, with our DFT code for the band gap and the permittivities, and pydefect 0.10.1 for the correction", "known_error": "This sort of defect wasn't checked systematically, but donors' levels deeper than 0.1 eV were 0.3 eV from measured ones on average, and anion vacancies' 0.5 eV; it binds localised holes less deeply than our study in r²SCAN, by up to 2 eV in the widest gaps."}, "notes": ["Charges from +1 to −1 were calculated, in a supercell of 48 atoms whose images lie 10.8 Å apart. There, at one k-point, VASP relaxed seven defect structures with PBEsol, and then, with r²SCAN, the best at each charge that the defect held. A relaxation stops, often at its first step in the second functional, once it is predicted to gain under 4 meV more in the first or 8 meV in the second, and that gain is counted. One that runs out of steps may have up to 50 meV left. The size correction (after Kumagai and Oba) uses a static permittivity of 10.7 to 11.0 by axis.", "Only the nearest neighbours are listed, so longer bonds may be left out.", "The remaining notes are on the crystal's structure and ground state.", "The gap in r²SCAN is typically 20 to 30% too narrow, by our tests."], "caution": "Some of these results are doubtful; see the notes after them.", "structure": {"cell": {"a": 5.917, "c": 10.686}, "sites": [["Mg", "4a", 0, 0, 0], ["Si", "4b", 0, 0, 0.5], ["As", "8d", 0.2865, 0.25, 0.125]], "relaxed_in": "r²SCAN", "starting_structure": "a calculated one from the Materials Project"}, "values": {"host_band_gap_eV": 1.81, "stable_charges": [1, 0, -1], "transition_levels": [{"charges": "+1/0", "above_valence_band_eV": 0.24, "below_conduction_band_eV": 1.57}, {"charges": "0/-1", "above_valence_band_eV": 0.82, "below_conduction_band_eV": 0.99}]}, "ground_state": {"method": "r²SCAN", "program": "our DFT code", "energy_above_hull_meV_per_atom": 0, "magnetic_order": "none"}, "notes_on_the_results": {"notes": ["VASP then ran HSE06 on four of the defect's structures and on the perfect cell, with the atoms held. Those are the states that were stable in r²SCAN or might become so, and the hybrid hasn't tested any other charge. The valence-band top is the perfect cell's highest level, moved by r²SCAN's step from its k-point to the true top, and the gap of 1.8 eV is HSE06's by our DFT code.", "As the Fermi level rises through the gap, the defect's charge goes from +1 to 0, then −1. (+1/0) lies 0.24 eV above the valence-band top and 1.57 eV below the conduction-band bottom. (0/−1) lies 0.82 eV above the valence-band top and 0.99 eV below the conduction-band bottom.", "Counting from the valence-band top, the study from r²SCAN's energies, in the same gap, has (+1/0) unsettled at 0.08 eV; (0/−1) at 0.80 eV.", "At a charge of −1, it has 2 Si at 2.30 Å and 2 Mg at 2.57 Å, where As had 2 Si at 2.36 Å and 2 Mg at 2.62 Å. At a charge of 0, with one unpaired electron and 50% of the atoms' spin on one Si, it has 2 Si at 2.33 Å and 2 Mg at 2.67 Å, where As had 2 Si at 2.36 Å and 2 Mg at 2.62 Å. At a charge of +1, it has 2 Si at 2.32 to 2.39 Å, 1 Mg at 2.65 Å and 1 As at 2.66 Å, where As had 2 Si at 2.36 Å and 2 Mg at 2.62 Å, and lies 0.8 Å off the site.", "The study in r²SCAN traps a hole 0.80 eV from the valence-band top, at a charge of 0. Methods can differ by half an eV or more on such a carrier, even on one structure."]}, "run_times": {"this_property": ["Our DFT code, r²SCAN single point (8 atoms, 75 k-points): 7 s on 4 vCPUs (Intel Xeon).", "Our DFT code, HSE06 single point with band energies (8 atoms, 75 k-points, bands at 3 k-points): 53 s on 16 vCPUs (Intel Xeon).", "Our DFT code, r²SCAN single point with band energies (8 atoms, 5×5×5 k-mesh, bands at 4 k-points): 11 s on 4 vCPUs (Intel Xeon).", "Our DFT code, r²SCAN DFPT Γ-point phonons, permittivity and Born charges with their ground state (8 atoms, 75 k-points, 144-point k-mesh for the field's response in a reduced basis): 3.8 min on 16 vCPUs (Intel Xeon).", "pydefect, finite-size charge corrections, 14 runs: 2 to 4 s each on 4 vCPUs, summing to 40 s.", "Its runs, timed or not, include those on the perfect crystal, and the semilocal search for the defect's structures."]}}